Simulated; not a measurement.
{"formula": "ZrRhIrSn", "space_group": "I-4m2", "property": "Bader charges", "method": {"name": "r²SCAN, with Bader's analysis of the density", "program": "our DFT code", "known_error": "In our tests on over 100 crystals, our DFT code's and VASP's mean charges of an element differed by 0.01 e in the median, and by about 0.3 e at most, in perchlorates, where our DFT code's match a calculation with all the electrons."}, "notes": ["A Bader charge is not an oxidation state: in a salt it's usually smaller, and in an alloy it also counts how the atoms share the space.", "Our own script averages the atoms' charges, and gives any maximum of the density on a bond between two like atoms of a non-metal or metalloid to those atoms.", "Electrons between the atoms, as in an electride, count as an atom's unless the density has a maximum there.", "The values leave out spin–orbit coupling."], "structure": {"cell": {"a": 4.245, "c": 7.557}, "sites": [["Zr", "2a", 0, 0, 0], ["Rh", "2c", 0, 0.5, 0.25], ["Ir", "2d", 0, 0.5, 0.75], ["Sn", "2b", 0, 0, 0.5]], "relaxed_in": "r²SCAN", "starting_structure": "a calculated one from the Alexandria database"}, "values": {"mean_charges_e": {"Zr": 1.7, "Rh": -0.79, "Ir": -1.35, "Sn": 0.43}, "mean_basin_volumes_Å3": {"Zr": 12.4, "Rh": 17.9, "Ir": 21.2, "Sn": 16.6}}, "ground_state": {"method": "r²SCAN", "program": "our DFT code", "energy_above_hull_meV_per_atom": 36, "magnetic_order": "none"}, "run_times": {"this_property": ["Our DFT code, r²SCAN single point with Bader charges (4 atoms, 3,456 k-points): 33 s on 4 vCPUs (AMD EPYC)."]}}